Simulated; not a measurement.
{"formula": "Ti2PtAl", "space_group": "F-43m", "property": "magnetic ground state among collinear orders", "method": {"name": "r²SCAN", "program": "dft", "known_error": "On metals with no moment on V to Ni or in an f shell in our tests, it told rightly whether a magnet has a net moment or is an antiferromagnet in 4 of 7, gave moments to 7 of 18 that have no magnetic order, and made weak magnets' moments several times too large. Its competing phases and elements may have used any of our builds. Put on one zero, their energies agreed within 0.13 meV per atom in nine of ten, but about one magnetic run in fifty ended in another state."}, "notes": ["The moments are spins alone, and a site's is that within a sphere whose radius is about 0.4 of its atom's shortest bond.", "A label such as Ti1 counts that element's sites, in the structure's order.", "The values with spin–orbit coupling rest on a further run, with no atom moved and the spins started along c. All the others leave it out.", "The polarisation is averaged over about 0.1 eV.", "r²SCAN can give a metal moments that are too large, or that the real one lacks, and can choose the wrong order."], "caution": "Some of these results are doubtful; see the notes after them.", "values": {"magnetic_order": "ferromagnetic", "kind_of_order_is_decided_in_this_method": true, "net_moment_μB_per_formula_unit": 3.0, "magnetisation_T": 0.56, "site_moments_μB": {"Ti1": 1.52, "Ti2": 0.8, "Pt": 0.08}, "spin_polarisation_at_fermi_level_percent": 100, "whole_band_gap_of_the_insulating_spin_eV": 1.0, "with_spin_orbit": {"sizes_of_spin_moments_μB": {"Ti": {"from": 0.79, "to": 1.52}}, "net_spin_moment_μB_per_formula_unit": 3.0}, "without_it_on_the_same_k_points": {"sizes_of_spin_moments_μB": {"Ti": {"from": 0.8, "to": 1.52}}, "net_spin_moment_μB_per_formula_unit": 3.0}, "list_of_orders": [{"order": "parallel spins", "energy_meV_per_magnetic_atom": 0}, {"order": "spins opposed in 1/4 of the Ti1–Ti2 pairs at 2.72 Å, half of the Ti1–Ti1 pairs at 4.45 Å and 3/4 of the Ti1–Ti2 pairs at 5.22 Å", "energy_meV_per_magnetic_atom": 50}, {"order": "spins opposed in 1/4 of the Ti1–Ti2 pairs at 2.72 Å, half of the Ti1–Ti1 pairs at 4.45 Å and 7/12 of the Ti1–Ti2 pairs at 5.22 Å", "energy_meV_per_magnetic_atom": 60}]}, "structure": {"cell": {"a": 6.289}, "sites": [["Ti", "4a", 0, 0, 0], ["Ti", "4c", 0.25, 0.25, 0.25], ["Pt", "4b", 0.5, 0.5, 0.5], ["Al", "4d", 0.75, 0.75, 0.75]], "relaxed_in": "r²SCAN", "starting_structure": "a calculated one from the Open Quantum Materials Database"}, "ground_state": {"method": "r²SCAN", "program": "dft", "energy_above_hull_meV_per_atom": 2}, "notes_on_the_results": {"notes": ["By their coarse meshes of k-points, the list's energies can be several meV off.", "This is the lowest state found from 11 collinear starts. The list's distances and energies, per Ti, are from rougher runs with fewer k-points, on the structure relaxed from parallel spins. With the two compared states relaxed and with the full k-points, the best other state lies 50 meV per Ti higher. The list leaves out further states, from +90 up.", "It is a half-metal, with its gap in the minority spin."]}}